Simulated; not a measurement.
{"series": "on α-cristobalite SiO₂(101) with 4.9 single silanols per nm²: first HfCp(NMe₂)₃ binds at O–H and loses NMe₂ as HNMe₂; and in this step the radical R takes a hydrogen from the grafted group's NMe₂", "what_changes": "the radical R", "about": "These values are gathered from the members' own records, and the series may have further members that aren't given here. A pair of members is compared in the methods that have both. The methods disagree on it if two put it in opposite orders, each by more than any stated margin, and it's otherwise too close to tell if one is within that margin. Signs are counted likewise. A percentage is null where the mean size is within the margin. Agreement between methods doesn't show that they're right.", "quantities": [{"quantity": "the barrier from the lowest earlier minimum on the surface to the saddle, in eV", "methods_and_checks": ["Plane-wave PAW DFT on slabs in the DFT code, with no zero-point terms. A learned potential proposed the structures, r²SCAN+rVV10 converged them, and any other method is a single point on those. This sort of step hasn't been checked against measurements. Where 17 of our saddles' energies from the gas were set against experiments, mostly for small molecules on silicon and metals, r²SCAN+rVV10 was off by 0.38 eV on average (70% of their mean size), and too low in 16. On the same structures the error was 0.30 eV (55%) in rev-vdW-DF2, 0.28 eV (51%) in RPBE. RPBE has no dispersion term, so can put a state that dispersion binds, as it does a large adsorbed molecule, far too high. The methods' agreement is therefore also counted without it."], "members": [{"member": "H", "note": "Its radical was aimed by rule, with no wider search.", "r²SCAN+rVV10": 0.0, "HSE06-D3(BJ)": 0.03, "rev-vdW-DF2": -0.03, "RPBE": -0.03, "ωB97M-V": 0.07}, {"member": "NH₂", "note": "Its own record lists a doubt. Its radical was aimed by rule, with no wider search. It takes a hydrogen bond from an OH neither at the path's start nor at its top saddle.", "r²SCAN+rVV10": 0.06, "HSE06-D3(BJ)": 0.12, "rev-vdW-DF2": -0.08, "RPBE": -0.02, "ωB97M-V": 0.3}, {"member": "O", "note": "No path was found."}, {"member": "OH", "note": "No path was found."}], "agreement": {"margin": 0.03, "all methods but RPBE": {"on_each_member's_sign": {"agree": 0, "disagree": 1, "too_close_to_tell": 1}, "on_each_pair's_order": {"agree": 0, "disagree": 1}}, "all methods": {"on_each_member's_sign": {"agree": 0, "disagree": 1, "too_close_to_tell": 1}, "on_each_pair's_order": {"agree": 0, "disagree": 1}}, "HSE06-D3(BJ) against r²SCAN+rVV10": {"on_each_member's_sign": {"agree": 1, "disagree": 0, "too_close_to_tell": 1}, "on_each_pair's_order": {"agree": 1, "disagree": 0}, "mean_difference": 0.045, "mean_absolute_difference_as_percent_of_the_mean_size": null, "mean_absolute_difference_in_changes_between_members_as_percent_of_their_mean_size": 50.0}, "rev-vdW-DF2 against r²SCAN+rVV10": {"on_each_member's_sign": {"agree": 0, "disagree": 1, "too_close_to_tell": 1}, "on_each_pair's_order": {"agree": 0, "disagree": 1}, "mean_difference": -0.085, "mean_absolute_difference_as_percent_of_the_mean_size": null, "mean_absolute_difference_in_changes_between_members_as_percent_of_their_mean_size": 183.3}, "ωB97M-V against r²SCAN+rVV10": {"on_each_member's_sign": {"agree": 1, "disagree": 0, "too_close_to_tell": 1}, "on_each_pair's_order": {"agree": 1, "disagree": 0}, "mean_difference": 0.155, "mean_absolute_difference_as_percent_of_the_mean_size": null, "mean_absolute_difference_in_changes_between_members_as_percent_of_their_mean_size": 283.3}, "RPBE against r²SCAN+rVV10": {"on_each_member's_sign": {"agree": 0, "disagree": 0, "too_close_to_tell": 2}, "on_each_pair's_order": {"agree": 0, "disagree": 0, "too_close_to_tell": 1}, "mean_difference": -0.055, "mean_absolute_difference_as_percent_of_the_mean_size": null, "mean_absolute_difference_in_changes_between_members_as_percent_of_their_mean_size": 83.3}}}, {"quantity": "the largest rise on the whole way from the reactants to the products, any desorption included, in eV", "methods_and_checks": ["Plane-wave PAW DFT on slabs in the DFT code, with no zero-point terms. A learned potential proposed the structures, r²SCAN+rVV10 converged them, and any other method is a single point on those. This sort of step hasn't been checked against measurements. Where 17 of our saddles' energies from the gas were set against experiments, mostly for small molecules on silicon and metals, r²SCAN+rVV10 was off by 0.38 eV on average (70% of their mean size), and too low in 16. On the same structures the error was 0.30 eV (55%) in rev-vdW-DF2, 0.28 eV (51%) in RPBE. RPBE has no dispersion term, so can put a state that dispersion binds, as it does a large adsorbed molecule, far too high. The methods' agreement is therefore also counted without it."], "members": [{"member": "H", "note": "Its radical was aimed by rule, with no wider search.", "r²SCAN+rVV10": 0.05, "HSE06-D3(BJ)": 0.09, "rev-vdW-DF2": 0.05, "RPBE": 0.05, "ωB97M-V": 0.24}, {"member": "NH₂", "note": "Its own record lists a doubt. Its radical was aimed by rule, with no wider search. It takes a hydrogen bond from an OH neither at the path's start nor at its top saddle.", "r²SCAN+rVV10": 0.27, "HSE06-D3(BJ)": 0.25, "rev-vdW-DF2": 0.22, "RPBE": 0.02, "ωB97M-V": 0.3}, {"member": "O", "note": "No path was found."}, {"member": "OH", "note": "No path was found."}], "agreement": {"margin": 0.03, "all methods but RPBE": {"on_each_member's_sign": {"agree": 2, "disagree": 0}, "on_each_pair's_order": {"agree": 1, "disagree": 0}}, "all methods": {"on_each_member's_sign": {"agree": 1, "disagree": 0, "too_close_to_tell": 1}, "on_each_pair's_order": {"agree": 0, "disagree": 0, "too_close_to_tell": 1}}, "HSE06-D3(BJ) against r²SCAN+rVV10": {"on_each_member's_sign": {"agree": 2, "disagree": 0}, "on_each_pair's_order": {"agree": 1, "disagree": 0}, "mean_difference": 0.01, "mean_absolute_difference_as_percent_of_the_mean_size": 18.8, "mean_absolute_difference_in_changes_between_members_as_percent_of_their_mean_size": 27.3}, "rev-vdW-DF2 against r²SCAN+rVV10": {"on_each_member's_sign": {"agree": 2, "disagree": 0}, "on_each_pair's_order": {"agree": 1, "disagree": 0}, "mean_difference": -0.025, "mean_absolute_difference_as_percent_of_the_mean_size": 15.6, "mean_absolute_difference_in_changes_between_members_as_percent_of_their_mean_size": 22.7}, "ωB97M-V against r²SCAN+rVV10": {"on_each_member's_sign": {"agree": 2, "disagree": 0}, "on_each_pair's_order": {"agree": 1, "disagree": 0}, "mean_difference": 0.11, "mean_absolute_difference_as_percent_of_the_mean_size": 68.7, "mean_absolute_difference_in_changes_between_members_as_percent_of_their_mean_size": 72.7}, "RPBE against r²SCAN+rVV10": {"on_each_member's_sign": {"agree": 1, "disagree": 0, "too_close_to_tell": 1}, "on_each_pair's_order": {"agree": 0, "disagree": 0, "too_close_to_tell": 1}, "mean_difference": -0.125, "mean_absolute_difference_as_percent_of_the_mean_size": 78.1, "mean_absolute_difference_in_changes_between_members_as_percent_of_their_mean_size": 113.6}}}, {"quantity": "the saddle's energy from the gas, in eV", "methods_and_checks": ["Plane-wave PAW DFT on slabs in the DFT code, with no zero-point terms. A learned potential proposed the structures, r²SCAN+rVV10 converged them, and any other method is a single point on those. This sort of step hasn't been checked against measurements. Where 17 of our saddles' energies from the gas were set against experiments, mostly for small molecules on silicon and metals, r²SCAN+rVV10 was off by 0.38 eV on average (70% of their mean size), and too low in 16. On the same structures the error was 0.30 eV (55%) in rev-vdW-DF2, 0.28 eV (51%) in RPBE. RPBE has no dispersion term, so can put a state that dispersion binds, as it does a large adsorbed molecule, far too high. The methods' agreement is therefore also counted without it."], "members": [{"member": "H", "note": "Its radical was aimed by rule, with no wider search.", "r²SCAN+rVV10": -0.07, "HSE06-D3(BJ)": 0.09, "rev-vdW-DF2": -0.15, "RPBE": 0.02, "ωB97M-V": 0.24}, {"member": "NH₂", "note": "Its own record lists a doubt. Its radical was aimed by rule, with no wider search. It takes a hydrogen bond from an OH neither at the path's start nor at its top saddle.", "HSE06-D3(BJ)": -0.05, "rev-vdW-DF2": -0.29, "RPBE": 0.01, "ωB97M-V": 0.15}, {"member": "O", "note": "No path was found."}, {"member": "OH", "note": "No path was found."}]}, {"quantity": "the adsorption energy, in eV", "methods_and_checks": ["Plane-wave PAW DFT on slabs in the DFT code, with no zero-point terms. A learned potential proposed the structures, r²SCAN+rVV10 converged them, and any other method is a single point on those. This sort of step hasn't been checked against measurements. Where 17 of our saddles' energies from the gas were set against experiments, mostly for small molecules on silicon and metals, r²SCAN+rVV10 was off by 0.38 eV on average (70% of their mean size), and too low in 16. On the same structures the error was 0.30 eV (55%) in rev-vdW-DF2, 0.28 eV (51%) in RPBE. RPBE has no dispersion term, so can put a state that dispersion binds, as it does a large adsorbed molecule, far too high. The methods' agreement is therefore also counted without it."], "members": [{"member": "H", "note": "Its radical was aimed by rule, with no wider search.", "r²SCAN+rVV10": -0.08, "HSE06-D3(BJ)": 0.06, "rev-vdW-DF2": -0.11, "RPBE": 0.05, "ωB97M-V": 0.17}, {"member": "NH₂", "note": "Its own record lists a doubt. Its radical was aimed by rule, with no wider search. It takes a hydrogen bond from an OH neither at the path's start nor at its top saddle.", "r²SCAN+rVV10": -0.2, "HSE06-D3(BJ)": -0.16, "rev-vdW-DF2": -0.21, "RPBE": 0.02, "ωB97M-V": -0.15}], "agreement": {"margin": 0.03, "all methods but RPBE": {"on_each_member's_sign": {"agree": 1, "disagree": 1}, "on_each_pair's_order": {"agree": 1, "disagree": 0}}, "all methods": {"on_each_member's_sign": {"agree": 0, "disagree": 1, "too_close_to_tell": 1}, "on_each_pair's_order": {"agree": 0, "disagree": 0, "too_close_to_tell": 1}}, "HSE06-D3(BJ) against r²SCAN+rVV10": {"on_each_member's_sign": {"agree": 1, "disagree": 1}, "on_each_pair's_order": {"agree": 1, "disagree": 0}, "mean_difference": 0.09, "mean_absolute_difference_as_percent_of_the_mean_size": 64.3, "mean_absolute_difference_in_changes_between_members_as_percent_of_their_mean_size": 83.3}, "rev-vdW-DF2 against r²SCAN+rVV10": {"on_each_member's_sign": {"agree": 2, "disagree": 0}, "on_each_pair's_order": {"agree": 1, "disagree": 0}, "mean_difference": -0.02, "mean_absolute_difference_as_percent_of_the_mean_size": 14.3, "mean_absolute_difference_in_changes_between_members_as_percent_of_their_mean_size": 16.7}, "ωB97M-V against r²SCAN+rVV10": {"on_each_member's_sign": {"agree": 1, "disagree": 1}, "on_each_pair's_order": {"agree": 1, "disagree": 0}, "mean_difference": 0.15, "mean_absolute_difference_as_percent_of_the_mean_size": 107.1, "mean_absolute_difference_in_changes_between_members_as_percent_of_their_mean_size": 166.7}, "RPBE against r²SCAN+rVV10": {"on_each_member's_sign": {"agree": 0, "disagree": 1, "too_close_to_tell": 1}, "on_each_pair's_order": {"agree": 0, "disagree": 0, "too_close_to_tell": 1}, "mean_difference": 0.175, "mean_absolute_difference_as_percent_of_the_mean_size": 125.0, "mean_absolute_difference_in_changes_between_members_as_percent_of_their_mean_size": 75.0}}}, {"quantity": "the reaction energy, in eV", "methods_and_checks": ["Plane-wave PAW DFT on slabs in the DFT code, with no zero-point terms. A learned potential proposed the structures, r²SCAN+rVV10 converged them, and any other method is a single point on those. This sort of step hasn't been checked against measurements. Where 17 of our saddles' energies from the gas were set against experiments, mostly for small molecules on silicon and metals, r²SCAN+rVV10 was off by 0.38 eV on average (70% of their mean size), and too low in 16. On the same structures the error was 0.30 eV (55%) in rev-vdW-DF2, 0.28 eV (51%) in RPBE. RPBE has no dispersion term, so can put a state that dispersion binds, as it does a large adsorbed molecule, far too high. The methods' agreement is therefore also counted without it."], "members": [{"member": "H", "note": "Its radical was aimed by rule, with no wider search.", "r²SCAN+rVV10": -0.69, "HSE06-D3(BJ)": -0.5, "rev-vdW-DF2": -0.79, "RPBE": -0.74, "ωB97M-V": -0.52}, {"member": "NH₂", "note": "Its own record lists a doubt. Its radical was aimed by rule, with no wider search. It takes a hydrogen bond from an OH neither at the path's start nor at its top saddle.", "r²SCAN+rVV10": -0.83, "HSE06-D3(BJ)": -0.83, "rev-vdW-DF2": -0.96, "RPBE": -0.92, "ωB97M-V": -0.8}, {"member": "O", "r²SCAN+rVV10": -0.74, "HSE06-D3(BJ)": -0.57, "rev-vdW-DF2": -0.78, "RPBE": -0.78, "ωB97M-V": -0.48}, {"member": "OH", "r²SCAN+rVV10": -1.3, "HSE06-D3(BJ)": -1.24, "rev-vdW-DF2": -1.46, "RPBE": -1.38, "ωB97M-V": -1.2}], "agreement": {"margin": 0.03, "all methods but RPBE": {"on_each_member's_sign": {"agree": 4, "disagree": 0}, "on_each_pair's_order": {"agree": 5, "disagree": 1}}, "all methods": {"on_each_member's_sign": {"agree": 4, "disagree": 0}, "on_each_pair's_order": {"agree": 5, "disagree": 1}}, "HSE06-D3(BJ) against r²SCAN+rVV10": {"on_each_member's_sign": {"agree": 4, "disagree": 0}, "on_each_pair's_order": {"agree": 6, "disagree": 0}, "mean_difference": 0.105, "mean_absolute_difference_as_percent_of_the_mean_size": 11.8, "mean_absolute_difference_in_changes_between_members_as_percent_of_their_mean_size": 35.4}, "rev-vdW-DF2 against r²SCAN+rVV10": {"on_each_member's_sign": {"agree": 4, "disagree": 0}, "on_each_pair's_order": {"agree": 5, "disagree": 0, "too_close_to_tell": 1}, "mean_difference": -0.108, "mean_absolute_difference_as_percent_of_the_mean_size": 12.1, "mean_absolute_difference_in_changes_between_members_as_percent_of_their_mean_size": 20.3}, "ωB97M-V against r²SCAN+rVV10": {"on_each_member's_sign": {"agree": 4, "disagree": 0}, "on_each_pair's_order": {"agree": 5, "disagree": 1}, "mean_absolute_difference_as_percent_of_the_mean_size": 15.7, "mean_absolute_difference_in_changes_between_members_as_percent_of_their_mean_size": 39.6}, "RPBE against r²SCAN+rVV10": {"on_each_member's_sign": {"agree": 4, "disagree": 0}, "on_each_pair's_order": {"agree": 6, "disagree": 0}, "mean_difference": -0.065, "mean_absolute_difference_as_percent_of_the_mean_size": 7.3, "mean_absolute_difference_in_changes_between_members_as_percent_of_their_mean_size": 9.4}}}]}